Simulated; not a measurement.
{"formula": "Ta6CoAl2", "space_group": "P-62m", "property": "optical response and colour of a metal", "method": {"name": "r²SCAN", "program": "dft", "known_error": "In our tests on 21 metals, its reflectance near 633 nm missed the measured one by 4 percentage points in the median, but by 19 to 28 in copper, TiN and AuAl₂, and in an earlier test by 38 in VN."}, "notes": ["The spectrum is that of independent particles, without local fields or spin–orbit coupling. The free electrons' damping isn't calculated, but taken as 0.1 eV. The transitions between bands are smeared by 0.1 eV, and their lifetimes, which would smooth peaks and dips, are left out.", "A reflectance is a flat surface's at normal incidence, and the colour is that of its mirror reflection in daylight. They and ε are means over polarisations. The film is free-standing and has that mean ε, and the sunlight is AM1.5G. The sphere is far smaller than the wavelength, and a value for a range is a mean over photon energy.", "The lowest plasmon is taken as the first energy at which ε₁ rises through zero with an ε₂ under 2, or under 5 if that zero is sharp. The strongest peak of energy loss can lie far higher. Over 8 eV ε₁ often grazes zero, so the plasmon can be many eV wide, and another zero could have counted. Its energy hasn't been tested against measurement.", "The remaining notes are on the crystal's structure and ground state.", "r²SCAN puts the magnetic metals Cr, Fe and Co too low in energy beside many of their compounds, so one that has been made can seem unstable, most of all where that element is among its competing phases."], "structure": {"cell": {"a": 7.222, "c": 3.311}, "sites": [["Ta", "3f", 0.4053, 0, 0], ["Ta", "3g", 0.7481, 0, 0.5], ["Co", "1a", 0, 0, 0], ["Al", "2d", "1/3", "2/3", 0.5]], "relaxed_in": "r²SCAN", "starting_structure": "a calculated one from the Alexandria database"}, "values": {"unscreened_plasma_energy_of_free_electrons_eV": 3.83, "least_unscreened_plasma_energy_over_polarisations_eV": 2.0, "polarisation_of_plasmon_and_onset": "along c", "lowest_plasmon_eV": 20.2, "interband_onset_eV": null, "reflectance_percent": {"450 nm": 52, "550 nm": 54, "633 nm": 54, "650 nm": 54}, "permittivity_at_633_nm": {"ε1": 3.8, "ε2": 23}, "interband_ε2": {"0.5 eV": 41, "0.75 eV": 39, "1 eV": 33, "1.25 eV": 31, "1.5 eV": 31, "2 eV": 22, "3 eV": 18, "5 eV": 12}, "colour_CIELAB": {"L*": 78, "a*": -1, "b*": 1, "C*": 2}, "sunlight_absorbed_by_an_opaque_piece_percent": 42, "daylight_through_a_10_nm_film_percent": 19, "width_of_hyperbolic_range_eV": 0.0, "absorption_of_a_small_sphere_in_water_um2_per_um3": {"400 to 700 nm": 12, "700 to 1350 nm": 4.0}, "mean_interband_ε2_from_800_to_2500_nm": 35}, "ground_state": {"method": "r²SCAN", "program": "dft", "energy_above_hull_meV_per_atom": 62, "magnetic_order": "none"}, "notes_on_the_results": {"notes": ["The free electrons' plasma energy is 3.83 eV (2.0 across c and 6.0 along c). The plasmon is given for light polarised along c, where the crystal conducts best. That polarisation's ε₁ first rises through zero at 1.94 eV, but with an ε₂ of 19 that is too damped to count as a plasmon. The lowest zero that is sharp, or has little loss, is the plasmon at 20.20 eV.", "For light polarised along c, the ε₂ of the transitions between bands is already over 1 at 0.3 eV, the lowest energy that is looked at, so no onset is given. A clear window, in which it stays under 1 just above the plasmon, is looked for only where the plasmon lies under 5 eV.", "The absorption of a small sphere of it in water has no strong, clear peak between 0.5 and 5 eV, but rises to 42 μm² per μm³ by 5 eV. The sphere's plasmon needs ε₁ near −3.5 and a small ε₂.", "From 0.3 eV, the lowest energy that is looked at, to 1.94 eV, ε₁ is negative for one polarisation and positive for another, and that is the widest of several such stretches. But to count as hyperbolic it has to be larger in size than ε₂ in both, and no such range is 0.05 eV wide. Within that stretch it comes nearest at 1.20 eV, where ε is 22 + 34i across c and −20 + 30i along c."]}, "run_times": {"this_property": ["r²SCAN single point with independent-particle optics (9 atoms, 468 k-points, 133 bands, k·p interpolation between the k-points): 84 s on 4 vCPUs (AMD EPYC)."]}}